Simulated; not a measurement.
{"formula": "K5NaH6", "space_group": "C2/m", "property": "relaxed structure and formation energy", "method": {"name": "r²SCAN", "program": "dft", "known_error": "On compounds other than oxides and halides in our tests, it missed measured formation enthalpies by 0.06 eV per atom and volumes by 1.6% on average. Its competing phases and elements may have used any of our builds. Put on one zero, their energies agreed within 0.13 meV per atom in nine of ten, but about one magnetic run in fifty ended in another state."}, "notes": ["A learned potential took the relaxation's first steps, and DFT finished it. No distortion of lower symmetry was looked for, except any that an order of spins or orbitals brings, so the crystal may be unstable against one.", "The hull is built from a list of measured and predicted phases of these elements, in the same method. Most of those were relaxed by a learned potential and then loosely by DFT, which in a few left the potential's cell as it was.", "The formation energy leaves out zero-point energy, which matters with so much hydrogen.", "A label such as K1 counts that element's sites, in the structure's order.", "The formation energy is relative to bcc K, bcc Na and H₂ molecules.", "Our list of phases has no other structure of this formula, so none was compared.", "The gap in r²SCAN is typically 20 to 30% too narrow, by our tests."], "structure": {"cell": {"a": 6.769, "b": 11.747, "c": 6.756, "beta": 109.43}, "sites": [["K", "2a", 0, 0, 0], ["K", "4g", 0, 0.3357, 0], ["K", "4h", 0, 0.1671, 0.5], ["Na", "2d", 0, 0.5, 0.5], ["H", "4i", 0.2659, 0, 0.7341], ["H", "8j", 0.2392, 0.3419, 0.7427]], "relaxed_in": "r²SCAN", "before_relaxation": {"source": "a calculated one from the Alexandria database", "space_group": "C2/m", "cell": {"a": 6.745, "b": 11.687, "c": 6.726, "beta": 109.4}, "sites": [["K", "2a", 0, 0, 0], ["K", "4g", 0, 0.3359, 0], ["K", "4h", 0, 0.1672, 0.5], ["Na", "2d", 0, 0.5, 0.5], ["H", "4i", 0.2659, 0, 0.7332], ["H", "8j", 0.2388, 0.3421, 0.7429]]}}, "values": {"formation_energy_eV_per_atom": -0.272, "energy_above_hull_meV_per_atom": 19, "cohesive_energy_eV_per_atom": 1.88, "band_gap_eV": 3.71, "gap_is_direct": false, "least_direct_gap_eV": 3.75, "density_g_per_cm3": 1.47, "volume_Å3_per_atom": 21.11, "magnetic_order": "none", "dimensions_of_bonding": 3, "is_polar": false, "nearest_neighbours_Å": {"Na–H": 2.58, "K–H": 2.74}, "neighbours": {"K1": "6 H (4 at 2.75 and 2 at 2.94 Å) [KH₆ octahedron, angles 85 to 95°]", "K2": "6 H (2 at 2.74, 2 at 2.75 and 2 at 2.91 Å) [KH₆ octahedron, angles 84 to 94°]", "K3": "6 H (4 at 2.78 and 2 at 2.79 Å) [KH₆ octahedron, angles 84 to 93°]", "Na": "6 H (2 at 2.58 and 4 at 2.64 Å) [NaH₆ octahedron]", "H1": "1 Na at 2.58 Å and 5 K (2 at 2.75, 2 at 2.78 and 1 at 2.94 Å)", "H2": "1 Na at 2.64 Å and 5 K at 2.74 to 2.91 Å"}, "shortest_distances_of_other_pairs_Å": {"K–K": 3.86, "K–Na": 3.89}, "lowest_mixture_of_other_formulas": [{"formula": "KH", "space_group": "Fm-3m", "share_of_atoms": 0.833, "formation_energy_eV_per_atom": -0.292, "structure_is_from": "the Materials Project"}, {"formula": "NaH", "space_group": "Fm-3m", "share_of_atoms": 0.167, "formation_energy_eV_per_atom": -0.288, "structure_is_from": "the Materials Project"}], "energy_above_that_mixture_meV_per_atom": 19}, "notes_on_the_results": {"notes": ["The relaxed crystal is itself among the listed phases, one from Alexandria.", "No moments survive from a start with parallel spins.", "The band gap is indirect, from a point near k = (0.3, 0, −0.09) to Γ. At their nearest, the two edges' k-points lie 0.28 Å⁻¹ apart. The least direct gap lies at Γ. Here k is in the reciprocal axes of the conventional cell."]}, "run_times": {"relaxation_and_ground_state": ["The learned potential PET-MAD, first guess at the structure, which DFT may not use (12 atoms): 10 s on 4 vCPUs (Intel Xeon).", "r²SCAN single point, 2 runs (12 atoms): 25 s (36 k-points, spin-polarised) and 39 s (180 k-points) on 4 vCPUs (Intel Xeon).", "r²SCAN relaxation (12 atoms, 36 k-points, 4 steps): 12 s on 4 vCPUs (Intel Xeon).", "r²SCAN single point with band energies (12 atoms, 36 k-points, bands at 69 k-points): 10 s on 16 vCPUs (Intel Xeon).", "r²SCAN single point with band energies (12 atoms, 36 k-points, bands at 25 k-points): 16 s on 4 vCPUs (Intel Xeon).", "Together these used 9.5 vCPU-minutes."]}}